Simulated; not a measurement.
{"formula": "Ir2Zn3", "space_group": "C2/m", "property": "relaxed structure and formation energy", "method": {"name": "r²SCAN", "program": "dft", "known_error": "On alloys and other crystals with few anions or none in our tests, it missed measured formation enthalpies by 0.05 eV per atom and volumes by 1.5% on average. Its competing phases and elements may have used any of our builds. Put on one zero, their energies agreed within 0.13 meV per atom in nine of ten, but about one magnetic run in fifty ended in another state."}, "notes": ["A learned potential took the relaxation's first steps, and DFT finished it. No distortion of lower symmetry was looked for, except any that an order of spins or orbitals brings, so the crystal may be unstable against one.", "The values with spin–orbit coupling rest on a further run, with no atom moved. All the others leave it out.", "The hull is built from a list of measured and predicted phases of these elements, in the same method. Most of those were relaxed by a learned potential and then loosely by DFT, which in a few left the potential's cell as it was.", "In our tests the cohesive energies of 22 transition metals missed by 0.4 eV per atom on average, and a compound carries its elements' errors in proportion.", "The states at the Fermi level are averaged over about 0.1 eV.", "A label such as Zn1 counts that element's sites, in the structure's order.", "The formation energy is relative to fcc Ir and hcp Zn.", "Our list of phases has no other structure of this formula, so none was compared."], "values": {"formation_energy_eV_per_atom": -0.182, "energy_above_hull_meV_per_atom": 92, "cohesive_energy_eV_per_atom": 3.91, "band_gap_eV": 0.0, "states_at_fermi_level_per_eV_per_atom": 0.42, "unenhanced_sommerfeld_coefficient_mJ_per_K2_per_mol_of_atoms": 1.0, "density_g_per_cm3": 13.88, "volume_Å3_per_atom": 13.89, "magnetic_order": "none", "formation_energy_with_spin_orbit_eV_per_atom": -0.177, "band_gap_with_spin_orbit_eV": 0.0, "states_at_fermi_level_with_spin_orbit_per_eV_per_atom": 0.44, "dimensions_of_bonding": 3, "is_polar": false, "nearest_neighbours_Å": {"Zn–Zn": 2.53, "Ir–Zn": 2.59}, "neighbours": {"Ir": "8 Zn at 2.59 to 2.72 Å and 4 Ir (2 at 2.68 and 2 at 2.80 Å) [cuboctahedron]", "Zn1": "6 Ir (4 at 2.59 and 2 at 2.67 Å) and 6 Zn (2 at 2.80 and 4 at 2.82 Å) [cuboctahedron]", "Zn2": "7 Zn at 2.53 to 2.82 Å and 5 Ir (2 at 2.69, 2 at 2.70 and 1 at 2.72 Å) [cuboctahedron]"}, "lowest_mixture_of_other_formulas": [{"formula": "Ir4Zn9", "space_group": "I4/mmm", "share_of_atoms": 0.52, "formation_energy_eV_per_atom": -0.305, "structure_is_from": "our own calculations"}, {"formula": "IrZn", "space_group": "C2/m", "share_of_atoms": 0.48, "formation_energy_eV_per_atom": -0.24, "structure_is_from": "OQMD"}], "energy_above_that_mixture_meV_per_atom": 92}, "structure": {"cell": {"a": 8.61, "b": 2.796, "c": 6.68, "beta": 120.21}, "sites": [["Ir", "4i", 0.2071, 0, 0.8078], ["Zn", "2a", 0, 0, 0], ["Zn", "4i", 0.3975, 0, 0.5843]], "relaxed_in": "r²SCAN", "before_relaxation": {"source": "a calculated one from the Alexandria database", "space_group": "C2/m", "cell": {"a": 8.712, "b": 2.821, "c": 6.75, "beta": 119.94}, "sites": [["Ir", "4i", 0.207, 0, 0.8074], ["Zn", "2a", 0, 0, 0], ["Zn", "4i", 0.3979, 0, 0.5849]]}}, "notes_on_the_results": {"notes": ["The relaxed crystal is itself among the listed phases, one from Alexandria.", "No lower state came from starting with parallel or opposed spins."]}, "run_times": {"relaxation_and_ground_state": ["The learned potential PET-MAD, first guess at the structure, which DFT may not use (5 atoms): 13 s on 4 vCPUs (AMD EPYC).", "r²SCAN single point, 10 runs (5 atoms): from 5 s (480 k-points, light settings) to 20 s (480 k-points, spin-polarised, light settings) on 4 vCPUs (AMD EPYC), summing to 1.7 min.", "r²SCAN single point, 4 runs (10 atoms, spin-polarised, light settings): from 7 s (240 k-points) to 12 s (288 k-points) on 16 vCPUs (AMD EPYC), summing to 35 s.", "r²SCAN relaxation (5 atoms, 540 k-points, 7 steps): 9 s on 16 vCPUs (AMD EPYC).", "r²SCAN single point with band energies (5 atoms, 735 k-points, bands at 798 k-points): 11 s on 16 vCPUs (AMD EPYC).", "r²SCAN single point with density of states (5 atoms, 288 k-points, 2,304-point k-mesh for the density of states): 8 s on 16 vCPUs (AMD EPYC).", "r²SCAN+SOC single point with density of states (5 atoms, 288 k-points, 2,304-point k-mesh for the density of states): 23 s on 16 vCPUs (AMD EPYC).", "Together these used 31 vCPU-minutes."]}}